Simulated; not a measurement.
{"formula": "Co2(TeO3)F2", "space_group": "Pnma", "property": "electric field gradients and quadrupole couplings", "method": {"name": "r²SCAN+U (U = 2.3 eV on Co)", "program": "dft", "known_error": "In our tests on 74 crystals, none a known magnet or with a U, 83 quadrupole couplings lay typically 10% from the measured ones, but small ones can be far off, and in four salts with nearly degenerate d orbitals Fe's Mössbauer splittings were mostly 1.6 to 3 times too large."}, "notes": ["The gradients are for atoms at rest. Vzz is the tensor's principal value of largest size. A coupling is the size of eQVzz/h, for the isotope's tabulated quadrupole moment Q (Stone, IAEA, INDC(NDS)-0833, 2021). A site's number counts its element's sites in the structure's order.", "Spin–orbit coupling is left out, which can move the gradients at and beside Te. In our tests it moved some heavy elements' by next to nothing, and Bi's in Bi₂Se₃ by over half.", "The gradients are those of the magnetic state, whose order, uneven filling of the orbitals or slight distortion can give a site a gradient or an asymmetry that the structure's symmetry forbids. Where it makes a site's atoms differ, the largest is given. An NQR line leaves out the hyperfine field of that order, which would split it.", "The remaining notes are on the crystal's structure and ground state.", "In our tests on oxides, the gap in r²SCAN with a U missed measured ones by 0.5 eV on average, and was about as often too wide as too narrow.", "r²SCAN+U can choose the wrong magnetic order, or give one to a crystal that really has none."], "caution": "Some of these results are doubtful; see the notes after them.", "values": {"sites": {"Co": {"Vzz_1e21_V_per_m2": 9.44, "asymmetry": 0.46, "Vzz_axis": "at 66° to its shortest bond (to O)", "isotope": "59Co", "quadrupole_coupling_size_MHz": 95.9, "highest_NQR_line_MHz": 20.1}, "Te": {"Vzz_1e21_V_per_m2": -47.9, "asymmetry": 0.03}, "O1": {"Vzz_1e21_V_per_m2": 9.45, "asymmetry": 0.9, "isotope": "17O", "quadrupole_coupling_size_MHz": 5.85, "highest_NQR_line_MHz": 1.57}, "O2": {"Vzz_1e21_V_per_m2": 10.2, "asymmetry": 0.3, "isotope": "17O", "quadrupole_coupling_size_MHz": 6.31, "highest_NQR_line_MHz": 1.86}, "F": {"Vzz_1e21_V_per_m2": -5.58, "asymmetry": 0.6}}}, "structure": {"cell": {"a": 7.444, "b": 10.227, "c": 5.291}, "sites": [["Co", "8d", 0.0866, 0.0666, 0.2422], ["Te", "4c", 0.3013, 0.25, 0.6817], ["O", "4c", 0.1467, 0.25, 0.3935], ["O", "8d", 0.0407, 0.6166, 0.0842], ["F", "8d", 0.1619, 0.5419, 0.5752]], "relaxed_in": "r²SCAN+U (U = 2.3 eV on Co)", "starting_structure": "a measured one from the Crystallography Open Database"}, "ground_state": {"method": "r²SCAN+U", "program": "dft", "energy_above_hull_meV_per_atom": 0, "magnetic_order": "antiferromagnetic"}, "notes_on_the_results": {"notes": ["By Löwdin's projections, Co's d orbitals hold 7.20 electrons, and dxy + dx²−y² − (dxz + dyz)/2 − dz² is +0.32, with z along the axis of Vzz. These counts move charge from anions to cations, so they compare only between sites with like neighbours, and to about 0.03 electron. A positive imbalance makes Vzz more positive, but uneven p orbitals, which aren't counted, often outweigh it.", "Where the asymmetry is near 1, Vzz's sign and axis say little.", "The remaining notes are on the crystal's structure and ground state.", "The electrons with a U may settle in several states, and this is the lowest that a search found in this cell."]}, "run_times": {"this_property": ["r²SCAN+U single point with electric field gradients (32 atoms, 96 k-points, spin-polarised): 74 s on 16 vCPUs (AMD EPYC).", "r²SCAN+U single point (32 atoms, 96 k-points, spin-polarised): 96 s on 16 vCPUs (AMD EPYC).", "Together these used 45 vCPU-minutes."]}}